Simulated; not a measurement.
{"material": "amorphous C₃₁N₂₈Si₂₄H₁₇ at 2.571 g/cm³", "nominal_atomic_percent": {"C": 31.0, "H": 17.0, "N": 28.0, "Si": 24.0}, "how_its_cells_were_made": "Learned potentials (NEPs) cooled 6 melts of about 113 atoms (starting temperature 4000 K) at 8.8 K/ps, at the stated density. Of several coolings of each, the amorphous one of lowest energy was annealed by the learned potential PET-MAD. The amorphous ones were 6 from NEP89. VASP, in r²SCAN+rVV10 without spin, then relaxed each glass's atoms at 0 K. Springs hindered gas molecules from forming while it was hot. The density is an input. So fast a quench leaves far more dangling bonds than a real film has, and the composition may really crystallise or unmix.", "cell": "Number 2 of 6. One cell's values scatter about the glass's.", "atoms_in_the_cell": {"C": 35, "H": 20, "N": 32, "Si": 27}, "structure": {"method": "A learned potential's quench, last relaxed in r²SCAN+rVV10 by our DFT code.", "cubic_cell_side_angstrom": 10.208, "positions_angstrom": {"C": [[0.35, 7.94, 3.38], [1.33, 8.05, 0.81], [0.53, 6.94, 1.17], [2.64, 3.93, 7.55], [8.69, 2.81, 5.56], [2.4, 7.52, 5.43], [5.93, 1.87, 8.4], [3.24, 5.45, 2.51], [6.64, 3.28, 6.77], [9.36, 3.31, 4.46], [10.15, 7.78, 4.81], [7.3, 3.17, 5.55], [0.53, 1.71, 6.25], [1.58, 9.12, 1.7], [9.33, 2.09, 6.6], [4.69, 1.76, 8.71], [0.86, 4.09, 2.9], [8.38, 8.64, 7.68], [1.12, 9.03, 2.98], [0.99, 7.08, 5.68], [10.15, 6.97, 2.44], [8.64, 0.42, 3.72], [7.35, 3.28, 3.12], [3.22, 4.44, 3.66], [7.05, 9.24, 8.11], [1.14, 2.3, 5.07], [8.67, 3.7, 3.33], [7.08, 2.29, 7.73], [8.43, 1.76, 7.66], [1.94, 5.1, 3.3], [0.53, 3.22, 4.2], [9.49, 4.52, 2.45], [9.05, 6.0, 2.79], [4.43, 8.36, 1.38], [6.63, 3.25, 4.3]], "H": [[8.69, 1.01, 8.39], [1.78, 4.75, 5.91], [2.46, 8.25, 4.62], [7.99, 1.14, 4.2], [1.28, 9.82, 3.71], [3.3, 4.9, 1.59], [2.15, 1.98, 4.88], [7.0, 9.5, 9.18], [6.91, 9.93, 5.61], [6.2, 8.58, 7.94], [9.85, 8.75, 5.22], [3.11, 0.63, 3.49], [2.19, 2.96, 7.87], [1.61, 5.82, 4.04], [6.8, 10.17, 7.58], [9.56, 0.92, 3.43], [8.9, 9.91, 4.5], [8.53, 4.9, 6.42], [3.36, 3.4, 3.36], [5.56, 3.13, 4.27]], "N": [[0.87, 0.46, 9.72], [4.08, 1.88, 5.89], [2.9, 3.41, 0.27], [6.0, 5.96, 1.68], [6.38, 0.62, 1.87], [0.94, 1.66, 1.59], [9.82, 6.07, 8.63], [7.69, 4.75, 10.17], [8.5, 2.24, 0.78], [3.8, 4.73, 4.94], [9.52, 9.07, 8.42], [8.93, 9.83, 1.02], [4.05, 0.25, 3.59], [5.52, 4.1, 6.89], [4.88, 5.13, 9.37], [7.32, 7.19, 5.22], [3.66, 0.92, 1.02], [7.01, 6.21, 7.97], [9.02, 5.76, 6.21], [1.61, 4.75, 6.91], [3.95, 9.73, 6.55], [2.21, 8.6, 8.24], [0.35, 4.04, 0.04], [1.35, 0.77, 6.95], [2.27, 6.02, 9.5], [5.6, 3.1, 0.89], [8.13, 7.36, 0.21], [4.89, 7.23, 4.06], [6.16, 9.75, 4.94], [4.39, 6.73, 6.97], [7.14, 8.26, 2.71], [3.96, 8.36, 0.19]], "Si": [[8.17, 6.12, 9.21], [4.65, 0.33, 5.19], [2.56, 7.71, 9.68], [0.9, 9.81, 8.22], [4.23, 2.3, 0.2], [6.91, 2.25, 1.6], [7.53, 6.83, 1.78], [4.74, 10.2, 2.02], [8.81, 6.52, 4.62], [4.59, 6.75, 2.43], [3.92, 6.43, 5.28], [9.27, 8.61, 10.11], [5.45, 5.61, 7.8], [7.76, 9.83, 2.32], [9.79, 1.07, 0.65], [1.41, 3.27, 1.21], [0.42, 5.97, 6.98], [3.27, 8.22, 6.91], [5.99, 4.73, 0.44], [7.89, 7.13, 6.83], [0.65, 5.7, 9.94], [8.99, 3.89, 0.71], [6.32, 8.16, 4.27], [3.21, 4.62, 9.23], [3.3, 0.98, 7.23], [4.02, 3.57, 6.23], [2.0, 0.5, 0.88]]}}, "density": {"method": "It's an input.", "g_per_cm3": 2.57}, "pressure": {"method": "The static pressure at that density, in r²SCAN+rVV10 by our DFT code.", "known_error": "It was within 1.5 GPa of VASP's in 19 films. It depends on the quench, and isn't a prediction of a deposited film's stress.", "gpa": 0.4}, "thermal_conductivity": {"method": "Calculated by the harmonic theory of Allen and Feldman, in r²SCAN+rVV10 without spin, by our plane-wave PAW DFT code. That relaxed the cell's atoms again at its volume, to 0.003 eV/Å, and found its force constants by perturbation theory, at 500 eV and the k-point (¼, ¼, ¼). They were interpolated to 4×4×4 wavevectors. The long-ranged forces of the Born charges are left out in this cell, where the filled and empty levels at that k-point, which may be a defect's, lie within 0.5 eV, and the levels there are smeared by 0.05 eV. A mode's diffusivity sums its couplings to the others by the heat flux, and we gave that sum's delta function a Gaussian's standard deviation of 2 meV, which is four spacings of the lower half of the modes. The modes have Bose–Einstein statistics, and the structure is frozen at every temperature. Anharmonicity, the long free paths of sound waves, any electrons' heat and a film's interfaces are left out.", "known_error": "It failed its check, and can read far too low. For 17 films of silicon nitride, silicon and carbon at room temperature, it gave a median 0.7 of the measured value, and 0.4 to 1.0 for eight in ten. It told them apart no better than one constant does. Hydrogenated silicon came out at a third of the measured value, and a bulk diamond-like carbon at under a tenth. Three carbon films read 0.8 to 1.5 at room temperature, and 0.4 to 0.9 at 100 K.", "cautions": ["Some of these results are doubtful; see the notes after them."], "at_300_k_w_per_m_k": 1.19, "along_x_y_and_z_at_300_k_w_per_m_k": [1.29, 1.14, 1.14], "by_temperature_w_per_m_k": {"100 K": 0.449, "150 K": 0.723, "200 K": 0.93, "250 K": 1.08, "300 K": 1.19, "400 K": 1.33, "500 K": 1.42, "600 K": 1.47}, "notes_on_the_results": {"cautions": ["In this cell, halving or doubling the Gaussian changes the value at 100 K by 14%."]}}, "run_times": ["r²SCAN+rVV10 relaxation, perturbation theory and Allen–Feldman sums in our DFT code (114 atoms): 607 s on 16 vCPUs (Intel Xeon)."]}